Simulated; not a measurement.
{"formula": "InGaSnF6", "space_group": "P3m1", "property": "second-order optical susceptibility", "method": {"name": "r²SCAN perturbation theory to third order, for the electrons at low frequency with the ions held, on the structure from r²SCAN+rVV10", "program": "The DFT code, with our own scripts for the figures over directions", "known_error": "In our tests on 17 crystals with gaps over 1.5 eV in r²SCAN, a main entry was typically 15% from the one measured with infrared light and at worst 3 times it, in NaNO₂, and small entries were far rougher."}, "notes": ["The response has local fields but no excitons, and keeps r²SCAN's own gap, which is about 3.3 eV on its k-mesh, though a mesh can miss the band edges.", "d is half of χ⁽²⁾, in Voigt's notation with x along a and z along c. Symmetry, and Kleinman's at low frequency, gives the entries that aren't listed, and all change sign in the inverted crystal.", "A powder's d is Kurtz and Perry's root mean square over orientations, which ignores phase matching. The largest d is a size, without its sign.", "Miller's ratio is the powder's d over the cube of the mean linear susceptibility.", "Where a cation has a lone pair, as Pb, Bi and Sn can, r²SCAN can greatly overstate the polar distortion, as it did in PbTiO₃ and Sn₂P₂S₆.", "The values leave out spin–orbit coupling.", "The remaining notes are on the crystal's structure and ground state.", "The gap of a halide in r²SCAN+rVV10 is typically 25 to 35% too narrow, by our tests."], "caution": "Some of these results are doubtful; see the notes after them.", "values": {"powder_d_pm_per_V": 1.14, "largest_d_with_pump_and_harmonic_polarised_alike_pm_per_V": 1.74, "light_polarised_for_that_d": "at θ = 70° from z and φ = −30° from x", "d_pm_per_V": {"d22": 1.3, "d31": 0.75, "d33": -0.6}, "refractive_indices_for_light_polarised": {"across c": 1.801, "along c": 1.729}, "miller_ratio_pm_per_V": 0.113}, "structure": {"cell": {"a": 5.692, "c": 4.987}, "sites": [["In", "1a", 0, 0, 0], ["Ga", "1b", "1/3", "2/3", 0.4426], ["Sn", "1c", "2/3", "1/3", 0.5212], ["F", "3d", 0.174, 0.826, 0.6454], ["F", "3d", 0.4981, 0.5019, 0.2327]], "relaxed_in": "r²SCAN+rVV10", "starting_structure": "a calculated one from the Alexandria database"}, "ground_state": {"method": "r²SCAN+rVV10", "program": "dft", "energy_above_hull_meV_per_atom": 80, "magnetic_order": "none"}, "notes_on_the_results": {"notes": ["A polar vibration, at 24i cm⁻¹, is too near zero to tell whether the crystal would distort.", "The remaining notes are on the crystal's structure and ground state.", "The crystal's relaxation began in space group P3 with 9 atoms in the primitive cell, and ended within 0.03 Å of the higher symmetry of space group P3m1."]}, "run_times": {"this_property": ["r²SCAN DFPT Raman tensors and χ⁽²⁾ with their ground state (9 atoms, 36 k-points, 80-point k-mesh for the density and further k-points of its own for the field's response): 57 s on 16 vCPUs (Intel Xeon)."]}}